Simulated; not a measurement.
{"material": "V₂Ga₅ on O-terminated diamond(111)", "family": "contacts to diamond", "design": {"semiconductor": "diamond", "face": "(111)", "contact": "V2Ga5", "termination": "O"}, "name": "V₂Ga₅ on O-terminated diamond(111)", "semiconductor": "diamond", "semiconductor_face": "(111)", "contact": "V2Ga5", "contact_structure": "relaxed from COD 9008112", "contact_space_group": "P4/mbm", "spin": "none, so any magnetic order is left out", "terminating_element": "O", "segregated_element": null, "method": "Periodic cells of alternating semiconductor and contact, each with two interfaces and its own orientation of the contact, which takes the strain. The learned potential PET-MAD chose each cell's endings and arrangement. Our DFT code then relaxed all but the semiconductor's middle in r²SCAN (PAW, 480 eV). A barrier joins r²SCAN's Fermi level to the bulk's HSE06 band edges through the electrostatic potential in that middle, with spin–orbit coupling in the valence edge. It and the interface energy are means of the cell's two interfaces. The interface energy is against the bulk semiconductor and the strained contact, whose strain energy is the learned potential's, at the chemical potentials given, which are in the middle of any range that is left free, and against the pure element for any added atoms. That with no reservoir has each cell at the potentials that favour it least, of those that the two crystals allow. A relaxation has settled once its forces are under 0.12 eV/Å and the next step promises under 0.03 eV, or once they are under 0.35 eV/Å and two steps have gained under 0.03 eV.", "check_against_measurements": {"summary": "This method failed its comparison with measurements on such contacts. Against published hole barriers of 38 contacts on bare or terminated diamond, it was 0.62 eV off (root mean square), and 0.31 eV too high on average. The difference between two contacts or terminations was 0.66 eV off, which ties with the 0.67 eV of predicting none. Compounds and interface energies are unchecked. That comparison came before terminated faces were made to keep their order, and a rerun of most of those cases was no better. The calculated gap is 5.30 eV, against a measured 5.47 (as quoted by Baumann and Nemanich, Journal of Applied Physics 83, 2072, 1998). So these values are this method's, and aren't known to be a real contact's.", "properties": {}}, "notes": ["with one cell, the barrier is that of the arrangement found, and another search could give a different one", "the interface energy includes the added atoms' binding, against their own gas or crystal, so it can be negative", "every interface is clean and at 0 K; the search lets the outer 3 to 4 Å of each crystal mix, which for a reactive metal can take up most or all of the contact, as that may be only 11 Å thick", "the search is short and can miss the lowest arrangement, and the barriers have no image lowering or band bending", "the k-mesh is shifted to leave out the zone's centre, so states at a band's very edge aren't sampled; a negative barrier means that the Fermi level lies in the band, and its size is rough", "VASP supplied the band edges' small steps from the k-mesh to the true extrema, and the spin–orbit shift", "each face has one terminating atom for each of its outer atoms, and the search favoured arrangements that keep that layer on it under the contact"], "electron_barrier_eV": 3.3, "hole_barrier_eV": 2.0, "hse06_band_gap_eV": 5.3, "interface_energy_J_per_m2": -3.97, "interface_energy_with_no_reservoir_J_per_m2": -3.66, "values_are": "means over the cells", "cells_without_a_result": 0, "barrier_standard_error_eV": 0.52, "barrier_standard_error_is": "from the 0.52 eV by which such a contact's cells usually scatter", "chemical_potentials_against_the_elements_eV": {"C": 0.0, "V": -0.47, "Ga": -0.19}, "cells": [{"contact_face": "(100)", "contact_strains_percent": [-2.1, -5.2], "area_angstrom2": 43.9, "formula": "C160Ga41O16V20", "electron_barrier_eV": 3.3, "hole_barrier_eV": 2.0, "interface_energy_J_per_m2": -3.97, "rough_electron_barriers_at_the_semiconductors_upper_and_lower_faces_from_the_field_in_its_middle_eV": [3.36, 3.24], "k_mesh": [6, 4, 1], "largest_force_eV_per_angstrom": 0.251, "relaxation_settled": true, "thickest_mixed_layer_angstrom": 0.0, "contact_atoms": 61, "contact_atoms_over_3.6_angstrom_from_the_semiconductors": 52, "structure_from_the_learned_potential": {"lattice_angstrom": [[5.035, 0.0, 0.0], [0.0, 8.722, 0.0], [-1.26, -1.847, 43.722]], "species": ["Ga", "Ga", "Ga", "Ga", "Ga", "Ga", "Ga", "V", "V", "V", "V", "O", "O", "O", "O", "O", "O", "O", "O", "C", "C", "C", "C", "C", "C", "C", "C", "C", "C", "C", "C", "C", "C", "C", "C", "C", "C", "C", "C", "C", "C", "C", "C", "C", "C", "C", "C", "C", "C", "C", "C", "C", "C", "C", "C", "C", "C", "C", "C", "C", "C", "C", "C", "C", "C", "C", "C", "C", "C", "C", "C", "C", "C", "C", "C", "C", "C", "C", "C", "C", "C", "C", "C", "C", "C", "C", "C", "C", "C", "C", "C", "C", "C", "C", "C", "C", "C", "C", "C", "C", "C", "C", "C", "C", "C", "C", "C", "C", "C", "C", "C", "C", "C", "C", "C", "C", "C", "C", "C", "C", "C", "C", "C", "C", "C", "C", "C", "C", "C", "C", "C", "C", "C", "C", "C", "C", "C", "C", "C", "C", "C", "C", "C", "C", "C", "C", "C", "C", "C", "C", "C", "C", "C", "C", "C", "C", "C", "C", "C", "C", "C", "C", "C", "C", "C", "C", "C", "C", "C", "C", "C", "C", "C", "C", "C", "C", "C", "C", "C", "O", "O", "O", "O", "O", "O", "O", "O", "V", "V", "V", "V", "Ga", "Ga", "Ga", "Ga", "Ga", "Ga", "Ga", "Ga", "V", "V", "Ga", "Ga", "Ga", "Ga", "V", "V", "Ga", "Ga", "Ga", "Ga", "Ga", "Ga", "V", "V", "Ga", "Ga", "Ga", "Ga", "V", "V", "Ga", "Ga", "Ga", "Ga", "Ga", "Ga", "V", "V", "Ga", "Ga", "Ga", "Ga", "V", "V", "Ga", "Ga"], "cartesian_positions_angstrom": [[5.042, 4.373, -15.47], [2.524, 4.252, -15.511], [5.035, 7.277, -15.473], [2.518, 7.035, -15.306], [2.514, 1.429, -14.489], [-0.004, 1.45, -14.505], [5.036, 5.824, -13.234], [3.772, 8.108, -13.226], [1.265, 8.109, -13.227], [1.276, 3.383, -13.167], [3.759, 3.381, -13.163], [2.515, 4.333, -11.99], [3.753, 6.58, -11.973], [1.284, 6.58, -11.972], [0.004, 4.318, -11.927], [5.035, 0.038, -11.925], [2.519, 0.032, -11.92], [1.253, 2.18, -11.872], [3.784, 2.172, -11.874], [2.515, 4.357, -10.554], [3.777, 6.553, -10.559], [1.256, 6.555, -10.557], [-0.001, 0.009, -10.522], [2.517, 0.006, -10.518], [5.036, 4.354, -10.51], [1.26, 2.185, -10.494], [3.776, 2.183, -10.495], [3.775, 5.094, -10.041], [1.259, 5.096, -10.035], [5.032, 7.272, -10.022], [2.518, 7.268, -10.022], [3.776, 0.73, -9.994], [2.518, 2.915, -9.989], [1.256, 0.732, -9.999], [5.036, 2.912, -9.978], [1.26, 5.093, -8.478], [3.77, 5.088, -8.487], [0.01, 7.268, -8.474], [2.523, 7.272, -8.475], [3.779, 0.724, -8.458], [2.51, 2.92, -8.454], [1.264, 0.729, -8.465], [5.032, 2.912, -8.45], [-0.006, 5.815, -7.972], [2.518, 5.818, -7.965], [1.266, 7.999, -7.956], [3.785, 7.992, -7.958], [1.252, 3.645, -7.944], [2.522, 1.458, -7.952], [3.772, 3.642, -7.948], [0.004, 1.455, -7.948], [2.519, 5.816, -6.418], [5.039, 5.812, -6.425], [1.26, 7.996, -6.417], [3.782, 7.991, -6.418], [2.514, 1.462, -6.416], [1.259, 3.645, -6.409], [3.775, 3.641, -6.412], [5.039, 1.454, -6.413], [3.782, 6.539, -5.907], [0.002, 8.723, -5.899], [1.257, 2.189, -5.898], [5.033, 4.364, -5.902], [2.522, 8.725, -5.91], [1.259, 6.543, -5.908], [2.519, 4.365, -5.899], [3.778, 2.183, -5.907], [3.772, 6.54, -4.365], [-0.004, 4.367, -4.364], [0.003, 8.724, -4.357], [1.26, 2.185, -4.358], [2.521, 0.0, -4.365], [3.779, 2.184, -4.368], [2.515, 4.364, -4.359], [1.252, 6.54, -4.366], [3.773, 5.09, -3.849], [1.256, 5.09, -3.849], [-0.006, 7.268, -3.853], [3.778, 0.731, -3.851], [2.512, 7.267, -3.854], [1.264, 0.731, -3.851], [0.0, 2.913, -3.85], [2.522, 2.91, -3.85], [3.777, 5.088, -2.313], [1.259, 5.088, -2.313], [0.0, 7.268, -2.313], [3.777, 0.727, -2.313], [2.518, 7.268, -2.313], [1.259, 0.727, -2.313], [0.0, 2.907, -2.313], [2.518, 2.907, -2.313], [0.0, 5.814, -1.799], [2.518, 5.814, -1.799], [1.259, 7.995, -1.799], [0.0, 1.454, -1.799], [3.777, 7.995, -1.799], [2.518, 1.454, -1.799], [1.259, 3.634, -1.799], [3.777, 3.634, -1.799], [0.0, 5.814, -0.257], [2.518, 5.814, -0.257], [1.259, 7.995, -0.257], [0.0, 1.454, -0.257], [3.777, 7.995, -0.257], [2.518, 1.454, -0.257], [1.259, 3.634, -0.257], [3.777, 3.634, -0.257], [1.259, 6.541, 0.257], [3.777, 6.541, 0.257], [2.518, 8.722, 0.257], [1.259, 2.18, 0.257], [0.0, 0.0, 0.257], [3.777, 2.18, 0.257], [2.518, 4.361, 0.257], [0.0, 4.361, 0.257], [1.259, 6.541, 1.799], [3.777, 6.541, 1.799], [2.518, 8.722, 1.799], [1.259, 2.18, 1.799], [0.0, 0.0, 1.799], [3.777, 2.18, 1.799], [2.518, 4.361, 1.799], [0.0, 4.361, 1.799], [2.518, 7.268, 2.313], [0.0, 7.268, 2.313], [3.777, 0.727, 2.313], [2.518, 2.907, 2.313], [1.259, 0.727, 2.313], [0.0, 2.907, 2.313], [3.777, 5.088, 2.313], [1.259, 5.088, 2.313], [2.518, 7.265, 3.854], [-0.004, 7.271, 3.851], [3.774, 0.73, 3.846], [2.52, 2.903, 3.852], [1.261, 0.72, 3.846], [0.002, 2.908, 3.852], [3.776, 5.09, 3.854], [1.258, 5.087, 3.856], [2.515, 1.448, 4.364], [3.774, 8.002, 4.363], [1.257, 7.992, 4.368], [0.002, 1.448, 4.356], [2.517, 5.813, 4.367], [1.263, 3.631, 4.363], [3.777, 3.634, 4.364], [-0.0, 5.82, 4.356], [2.52, 1.447, 5.901], [0.0, 1.449, 5.896], [2.517, 5.816, 5.908], [3.778, 3.636, 5.904], [1.257, 7.993, 5.912], [1.261, 3.633, 5.902], [3.775, 7.998, 5.909], [-0.002, 5.818, 5.897], [3.778, 2.175, 6.406], [1.26, 2.172, 6.402], [0.003, 4.366, 6.413], [1.257, 6.542, 6.422], [2.518, 4.363, 6.419], [5.035, -0.001, 6.425], [2.515, 8.718, 6.427], [3.776, 6.546, 6.422], [3.781, 2.174, 7.936], [1.257, 2.173, 7.931], [-0.002, 4.362, 7.951], [1.256, 6.537, 7.964], [2.515, 4.358, 7.96], [3.779, 6.536, 7.965], [5.036, -0.003, 7.977], [2.518, 8.718, 7.98], [5.038, 2.905, 8.444], [2.518, 2.897, 8.443], [1.26, 0.728, 8.481], [3.777, 0.727, 8.482], [1.255, 5.085, 8.471], [3.776, 5.084, 8.471], [2.518, 7.26, 8.483], [5.036, 7.264, 8.489], [2.52, 2.924, 9.827], [5.036, 2.924, 9.828], [1.261, 0.747, 9.91], [3.779, 0.748, 9.91], [2.518, 7.26, 9.893], [5.036, 7.264, 9.899], [3.778, 5.081, 9.884], [1.26, 5.08, 9.885], [5.034, 1.643, 11.06], [2.516, 1.644, 11.06], [2.515, 5.945, 11.069], [5.033, 5.945, 11.069], [3.769, 3.713, 12.336], [1.251, 3.713, 12.337], [3.779, 6.944, 13.259], [1.261, 6.941, 13.261], [1.263, 0.938, 13.359], [3.781, 0.94, 13.36], [1.284, 4.08, 14.736], [3.802, 4.079, 14.735], [0.006, -0.428, 15.36], [2.523, -0.428, 15.36], [1.268, 1.801, 15.961], [3.785, 1.802, 15.959], [1.268, 6.196, 16.331], [3.786, 6.194, 16.326], [0.013, 3.979, 16.987], [2.53, 3.979, 16.987], [1.268, -0.252, 17.869], [3.786, -0.253, 17.866], [1.273, 2.344, 18.534], [3.791, 2.34, 18.529], [1.27, 4.952, 19.09], [3.788, 4.958, 19.084], [0.012, 0.752, 20.109], [2.527, 0.752, 20.108], [1.271, 7.234, 20.464], [3.788, 7.233, 20.439], [1.27, 2.871, 21.135], [3.788, 2.88, 21.113], [0.013, 5.112, 21.468], [2.528, 5.112, 21.468], [1.272, 0.57, 22.477], [3.789, 0.616, 22.493], [1.27, 6.682, 23.071], [3.788, 6.714, 23.028], [1.27, 4.104, 23.738], [3.788, 4.11, 23.707], [0.014, -0.38, 24.581], [2.528, -0.38, 24.582], [1.266, 1.838, 25.284], [3.784, 1.866, 25.167], [1.269, 6.162, 25.682], [3.787, 6.149, 25.576], [0.006, 3.944, 26.286], [2.524, 3.944, 26.287], [1.282, -0.262, 26.829], [3.8, -0.264, 26.805]]}, "structure_relaxed_in_r2scan": {"lattice_angstrom": [[5.035, 0.0, 0.0], [0.0, 8.722, 0.0], [-1.258, -1.885, 43.808]], "species": ["Ga", "Ga", "Ga", "Ga", "Ga", "Ga", "Ga", "V", "V", "V", "V", "O", "O", "O", "O", "O", "O", "O", "O", "C", "C", "C", "C", "C", "C", "C", "C", "C", "C", "C", "C", "C", "C", "C", "C", "C", "C", "C", "C", "C", "C", "C", "C", "C", "C", "C", "C", "C", "C", "C", "C", "C", "C", "C", "C", "C", "C", "C", "C", "C", "C", "C", "C", "C", "C", "C", "C", "C", "C", "C", "C", "C", "C", "C", "C", "C", "C", "C", "C", "C", "C", "C", "C", "C", "C", "C", "C", "C", "C", "C", "C", "C", "C", "C", "C", "C", "C", "C", "C", "C", "C", "C", "C", "C", "C", "C", "C", "C", "C", "C", "C", "C", "C", "C", "C", "C", "C", "C", "C", "C", "C", "C", "C", "C", "C", "C", "C", "C", "C", "C", "C", "C", "C", "C", "C", "C", "C", "C", "C", "C", "C", "C", "C", "C", "C", "C", "C", "C", "C", "C", "C", "C", "C", "C", "C", "C", "C", "C", "C", "C", "C", "C", "C", "C", "C", "C", "C", "C", "C", "C", "C", "C", "C", "C", "C", "C", "C", "C", "C", "O", "O", "O", "O", "O", "O", "O", "O", "V", "V", "V", "V", "Ga", "Ga", "Ga", "Ga", "Ga", "Ga", "Ga", "Ga", "V", "V", "Ga", "Ga", "Ga", "Ga", "V", "V", "Ga", "Ga", "Ga", "Ga", "Ga", "Ga", "V", "V", "Ga", "Ga", "Ga", "Ga", "V", "V", "Ga", "Ga", "Ga", "Ga", "Ga", "Ga", "V", "V", "Ga", "Ga", "Ga", "Ga", "V", "V", "Ga", "Ga"], "cartesian_positions_angstrom": [[5.036, 4.359, -15.415], [2.519, 4.241, -15.463], [5.036, 7.319, -15.456], [2.518, 7.028, -15.243], [2.517, 1.389, -14.57], [-0.001, 1.385, -14.598], [5.037, 5.824, -13.217], [3.768, 8.156, -13.194], [1.269, 8.157, -13.195], [1.29, 3.336, -13.19], [3.744, 3.336, -13.187], [2.515, 4.321, -11.999], [3.739, 6.56, -11.986], [1.3, 6.56, -11.986], [0.002, 4.292, -11.937], [5.036, 0.029, -11.902], [2.519, 0.035, -11.904], [1.249, 2.138, -11.873], [3.785, 2.134, -11.873], [2.514, 4.351, -10.585], [3.779, 6.551, -10.579], [1.262, 6.555, -10.58], [0.003, 0.005, -10.515], [2.517, 0.007, -10.518], [5.036, 4.346, -10.53], [1.259, 2.184, -10.513], [3.774, 2.18, -10.512], [3.772, 5.086, -10.063], [1.261, 5.091, -10.064], [5.038, 7.265, -10.031], [2.522, 7.268, -10.041], [3.777, 0.727, -10.005], [2.518, 2.914, -10.008], [1.262, 0.732, -10.002], [5.034, 2.906, -9.992], [1.263, 5.092, -8.499], [3.772, 5.089, -8.499], [-0.001, 7.27, -8.484], [2.518, 7.269, -8.493], [3.777, 0.725, -8.474], [2.515, 2.915, -8.473], [1.257, 0.729, -8.471], [5.037, 2.908, -8.462], [-0.001, 5.815, -7.984], [2.518, 5.82, -7.979], [1.26, 7.996, -7.967], [3.774, 7.994, -7.962], [1.259, 3.642, -7.963], [2.519, 1.455, -7.961], [3.775, 3.636, -7.964], [-0.002, 1.45, -7.952], [2.516, 5.812, -6.43], [5.036, 5.812, -6.435], [1.26, 7.994, -6.426], [3.775, 7.99, -6.422], [2.519, 1.456, -6.423], [1.262, 3.641, -6.422], [3.773, 3.638, -6.423], [5.035, 1.452, -6.417], [3.777, 6.537, -5.916], [-0.0, 8.717, -5.909], [1.259, 2.182, -5.913], [5.034, 4.362, -5.913], [2.518, 8.722, -5.91], [1.257, 6.542, -5.916], [2.518, 4.365, -5.904], [3.778, 2.182, -5.907], [3.778, 6.541, -4.373], [0.001, 4.362, -4.371], [0.0, 8.72, -4.368], [1.262, 2.178, -4.373], [2.518, -0.002, -4.369], [3.779, 2.179, -4.367], [2.518, 4.361, -4.363], [1.259, 6.542, -4.372], [3.778, 5.09, -3.854], [1.259, 5.09, -3.854], [0.0, 7.267, -3.856], [3.777, 0.723, -3.854], [2.519, 7.266, -3.856], [1.259, 0.725, -3.854], [0.004, 2.907, -3.854], [2.519, 2.905, -3.853], [3.777, 5.088, -2.313], [1.259, 5.088, -2.313], [0.0, 7.268, -2.313], [3.777, 0.727, -2.313], [2.518, 7.268, -2.313], [1.259, 0.727, -2.313], [0.0, 2.907, -2.313], [2.518, 2.907, -2.313], [0.0, 5.814, -1.799], [2.518, 5.814, -1.799], [1.259, 7.995, -1.799], [0.0, 1.454, -1.799], [3.777, 7.995, -1.799], [2.518, 1.454, -1.799], [1.259, 3.634, -1.799], [3.777, 3.634, -1.799], [0.0, 5.814, -0.257], [2.518, 5.814, -0.257], [1.259, 7.995, -0.257], [0.0, 1.454, -0.257], [3.777, 7.995, -0.257], [2.518, 1.454, -0.257], [1.259, 3.634, -0.257], [3.777, 3.634, -0.257], [1.259, 6.541, 0.257], [3.777, 6.541, 0.257], [2.518, 8.722, 0.257], [1.259, 2.18, 0.257], [0.0, 0.0, 0.257], [3.777, 2.18, 0.257], [2.518, 4.361, 0.257], [0.0, 4.361, 0.257], [1.259, 6.541, 1.799], [3.777, 6.541, 1.799], [2.518, 8.722, 1.799], [1.259, 2.18, 1.799], [0.0, 0.0, 1.799], [3.777, 2.18, 1.799], [2.518, 4.361, 1.799], [0.0, 4.361, 1.799], [2.518, 7.268, 2.313], [0.0, 7.268, 2.313], [3.777, 0.727, 2.313], [2.518, 2.907, 2.313], [1.259, 0.727, 2.313], [0.0, 2.907, 2.313], [3.777, 5.088, 2.313], [1.259, 5.088, 2.313], [2.517, 7.263, 3.856], [-0.0, 7.268, 3.856], [3.778, 0.727, 3.852], [2.519, 2.906, 3.855], [1.258, 0.728, 3.852], [-0.001, 2.91, 3.853], [3.776, 5.091, 3.855], [1.261, 5.083, 3.856], [2.518, 1.45, 4.37], [3.774, 7.996, 4.371], [1.26, 7.997, 4.372], [0.0, 1.456, 4.368], [2.517, 5.812, 4.37], [1.259, 3.629, 4.37], [3.777, 3.636, 4.368], [0.003, 5.813, 4.364], [2.519, 1.45, 5.909], [-0.0, 1.452, 5.908], [2.519, 5.812, 5.911], [3.775, 3.635, 5.908], [1.259, 7.992, 5.917], [1.259, 3.633, 5.91], [3.779, 7.994, 5.916], [-0.001, 5.82, 5.905], [3.777, 2.178, 6.416], [1.26, 2.176, 6.416], [-0.0, 4.366, 6.416], [1.26, 6.539, 6.428], [2.517, 4.361, 6.427], [5.037, -0.001, 6.434], [2.519, 8.718, 6.435], [3.775, 6.541, 6.43], [3.777, 2.183, 7.949], [1.258, 2.183, 7.949], [0.001, 4.365, 7.958], [1.26, 6.545, 7.971], [2.519, 4.361, 7.969], [3.776, 6.546, 7.972], [5.036, 0.005, 7.986], [2.518, 8.724, 7.988], [5.035, 2.908, 8.471], [2.518, 2.903, 8.475], [1.259, 0.737, 8.487], [3.776, 0.736, 8.488], [1.258, 5.089, 8.479], [3.779, 5.09, 8.479], [2.518, 7.267, 8.507], [5.036, 7.27, 8.501], [2.519, 2.944, 9.841], [5.035, 2.94, 9.837], [1.26, 0.751, 9.891], [3.776, 0.752, 9.891], [2.518, 7.29, 9.892], [5.036, 7.286, 9.886], [3.776, 5.1, 9.875], [1.26, 5.1, 9.876], [5.036, 1.608, 11.056], [2.518, 1.608, 11.057], [2.518, 5.95, 11.082], [5.036, 5.948, 11.082], [3.776, 3.701, 12.341], [1.258, 3.701, 12.342], [3.778, 6.943, 13.246], [1.26, 6.945, 13.245], [1.26, 0.978, 13.332], [3.778, 0.976, 13.332], [1.264, 4.038, 14.739], [3.782, 4.037, 14.738], [0.002, -0.446, 15.359], [2.52, -0.446, 15.36], [1.262, 1.761, 15.991], [3.779, 1.761, 15.99], [1.262, 6.2, 16.359], [3.78, 6.199, 16.357], [0.003, 3.988, 16.979], [2.522, 3.988, 16.979], [1.262, -0.288, 17.9], [3.78, -0.289, 17.899], [1.262, 2.336, 18.553], [3.78, 2.334, 18.55], [1.262, 4.987, 19.082], [3.78, 4.987, 19.08], [0.004, 0.792, 20.184], [2.522, 0.792, 20.184], [1.263, 7.267, 20.488], [3.78, 7.266, 20.47], [1.263, 2.909, 21.158], [3.78, 2.912, 21.15], [0.005, 5.147, 21.454], [2.521, 5.147, 21.454], [1.263, 0.606, 22.53], [3.781, 0.615, 22.53], [1.263, 6.673, 23.111], [3.781, 6.686, 23.084], [1.263, 4.076, 23.757], [3.78, 4.084, 23.742], [0.005, -0.353, 24.626], [2.522, -0.353, 24.626], [1.263, 1.869, 25.294], [3.78, 1.878, 25.239], [1.262, 6.121, 25.716], [3.78, 6.086, 25.611], [0.002, 3.916, 26.407], [2.522, 3.917, 26.407], [1.266, -0.238, 26.853], [3.783, -0.357, 26.824]]}}], "notes_on_the_results": {"notes": ["the search could add or remove atoms at the chemical potentials given, as if from a reservoir, and the interface energy includes what that gained; had the two crystals been their only source, with pure elements left over, the same cells would give −3.66 J/m², or less if those elements reacted in turn"]}, "run_times": ["structure search with the learned potential PET-MAD (237 atoms): 1,893 s on 16 vCPUs (AMD EPYC).", "r²SCAN relaxation in our DFT code (237 atoms): 641 s on 16 vCPUs (AMD EPYC).", "r²SCAN single point in our DFT code (237 atoms): 2,772 s on 16 vCPUs (AMD EPYC)."]}